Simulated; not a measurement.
{"formula": "Mg2GeO4", "space_group": "Pnma", "property": "point defect", "of": {"defect": "Sm on Mg's site", "site": ["Mg", "4c", 0.2243, 0.25, 0.4928]}, "method": {"name": "HSE06 supercell at one k-point, with the atoms held where r²SCAN left them after a search in PBEsol, and corrected for its size, with the 4f electrons of Sm held in the core, as many as Sm³⁺ has", "program": "VASP 6.6.1, with our DFT code for the band gap and the permittivities, and pydefect 0.10.1 for the correction", "known_error": "This sort of defect wasn't checked systematically, but donors' levels deeper than 0.1 eV were 0.3 eV from measured ones on average, and anion vacancies' 0.5 eV; any level at which the 4f shell of Sm gains or loses an electron is missing, and so is any charge that needs one."}, "notes": ["This Sm has its usual valence at a charge of +1, so at −1 the last electrons may be trapped on the host's atoms beside it. Only the nearest neighbours are listed, so longer bonds may be left out.", "The remaining notes are on the crystal's structure and ground state.", "A real form can lie above another if it is made at high pressure or temperature. DFT can also misrank two forms, as r²SCAN puts rutile above anatase, and hcp Co above bcc.", "The gap in r²SCAN is typically 20 to 30% too narrow, by our tests."], "caution": "Some of these results are doubtful; see the notes after them.", "structure": {"cell": {"a": 10.292, "b": 6.023, "c": 4.913}, "sites": [["Mg", "4a", 0, 0, 0], ["Mg", "4c", 0.2243, 0.25, 0.4928], ["Ge", "4c", 0.4053, 0.25, 0.9356], ["O", "4c", 0.06, 0.25, 0.7292], ["O", "4c", 0.4082, 0.25, 0.2883], ["O", "8d", 0.1647, 0.521, 0.2661]], "relaxed_in": "r²SCAN", "starting_structure": "a calculated one from the Materials Project"}, "values": {"host_band_gap_eV": 5.47, "stable_charges": null, "transition_levels": [{"charges": "+1/-1", "above_valence_band_eV": null, "below_conduction_band_eV": null}]}, "ground_state": {"method": "r²SCAN", "program": "our DFT code", "energy_above_hull_meV_per_atom": 18, "magnetic_order": "none"}, "notes_on_the_results": {"notes": ["Charges from +1 to −1 were calculated, in a supercell of 112 atoms whose images lie 11.5 Å apart. There, at one mean-value k-point, away from Γ, VASP relaxed ten defect structures with PBEsol, and then, with r²SCAN, the best at each charge that the defect held. A relaxation stops, often at its first step in the second functional, once it is predicted to gain under 4 meV more in the first or 8 meV in the second, and that gain is counted. One that runs out of steps may have up to 50 meV left. The size correction (after Kumagai and Oba) uses a static permittivity of 7.4 to 7.7 by axis. Of two sites it is on the one that is lowest at a charge of +1, by 0.93 eV in PBEsol. Its other charges were started only there, and on another site its levels may differ.", "VASP then ran HSE06 on three of the defect's structures and on the perfect cell, with the atoms held. Those are the states that were stable in r²SCAN or might become so, and the hybrid hasn't tested any other charge. The valence-band top is the perfect cell's highest level, moved by r²SCAN's step from its k-point to the true top, and the gap of 5.5 eV is HSE06's by our DFT code.", "As the Fermi level rises through the gap, the defect's charge seems to go from +1 to −1. (+1/−1) isn't settled: at a charge of 0, the study in r²SCAN, with self-interaction taken out, traps its electron, and the hybrid binds it less than that study does, and by under 0.6 eV if at all, on a structure from that study. Whatever that state's energy, the charges +1 and −1 cross 4.92 eV above the valence-band top and 0.56 eV below the conduction-band bottom, so the donor level is at least that deep. The charge of −1 may not be stable at all, since the state at a charge of 0 may lie lower.", "Counting from the valence-band top, the study from r²SCAN's energies, in the same gap, has (+1/0) at 4.53 eV; (0/−1) unsettled at 5.26 eV. That study's energy at a charge of 0 isn't plain r²SCAN's, whose self-interaction tends to spread a carrier. The trapped electron's energy is taken from its orbital, as calculated in the same structure without that carrier. Not all of that study's levels are settled.", "At a charge of +1, it has 6 O at 2.21 to 2.39 Å, where Mg had 6 O at 2.05 to 2.24 Å. At a charge of −1, it has 6 O at 2.17 to 2.47 Å, where Mg had 6 O at 2.05 to 2.24 Å, and one O atom has moved 1.3 Å off its site.", "With self-interaction taken out, the study in r²SCAN traps an electron 0.94 eV from the conduction-band bottom, at a charge of 0. Methods can differ by half an eV or more on such a carrier, even on one structure.", "The 4f electrons of Sm are held in the core, so any band edge, level or trapping that they would bring is left out. At a charge of −1 the extra electrons spread widely from each of the search's usual starting structures that settled in PBEsol, whose conduction band lies too low. So four distorted starting structures were relaxed again at a k-point where that band lies 0.85 eV higher. The lowest structure that kept those electrons localised was relaxed in r²SCAN at the usual k-point, and kept them there too.", "These further numbers aren't settled. A state at a charge of 0 isn't counted, since a carrier is bound less than in r²SCAN with its self-interaction taken out. If it is counted, then by HSE06's own states, at +1, 0 and −1, the metastable (+1/0) lies 0.23 eV below the conduction-band bottom.", "HSE06 often makes so wide a gap too narrow, by a few tenths of an eV or, in the widest, by over 2 eV, so levels may lie further from one edge or both than is given, and one just inside the true gap may be missed.", "The remaining notes are on the crystal's structure and ground state.", "The crystal lies 18 meV per atom above another structure of this formula, a measured one (COD 9010486) in space group Fd-3m."]}, "run_times": {"this_property": ["Our DFT code, r²SCAN single point (28 atoms, 36 k-points): 12 s on 4 vCPUs (AMD EPYC).", "Our DFT code, HSE06 single point (28 atoms, 16 k-points): 42 s on 16 vCPUs (AMD EPYC).", "Our DFT code, r²SCAN single point with band energies (28 atoms, 64 k-points, bands at 4 k-points): 22 s on 4 vCPUs (AMD EPYC).", "Our DFT code, r²SCAN DFPT Γ-point phonons, permittivity and Born charges with their ground state (28 atoms, 36 k-points, further k-points of its own for the field's response): 74 s on 16 vCPUs (AMD EPYC).", "pydefect, finite-size charge corrections, 19 runs: 2 to 3 s each on 4 vCPUs, summing to 45 s.", "Its runs, timed or not, include those on the perfect crystal, and the semilocal search for the defect's structures."]}}